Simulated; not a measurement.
{"formula": "Sr2TiTaO6", "space_group": "P-1", "property": "a calculation that gave no result", "of": {"calculation": "magnetocrystalline anisotropy", "settings": {"functional": "r2SCAN", "self-consistent": false}}, "method": {"name": "magnetocrystalline anisotropy, for the crystal as relaxed in r²SCAN+U (U = 1.4 eV on Ti)", "program": "dft"}, "notes": ["The remaining notes are on the crystal's structure and ground state.", "r²SCAN+U can choose the wrong magnetic order, or give one to a crystal that really has none.", "A U can give moments to a compound with one d electron that really has none, as it does the metal SrVO₃, and VO₂, whose ions really pair.", "With a U, an order of the d orbitals can distort a crystal far more than it really does."], "structure": {"cell": {"a": 5.579, "b": 5.627, "c": 5.638, "alpha": 119.51, "beta": 90.93, "gamma": 118.82}, "sites": [["Sr", "2i", 0.252, 0.5034, 0.7491], ["Ti", "1a", 0, 0, 0], ["Ta", "1f", 0.5, 0, 0.5], ["O", "2i", 0.1977, 0.9722, 0.2742], ["O", "2i", 0.2652, 0.5108, 0.2784], ["O", "2i", 0.2997, 0.0144, 0.7887]], "relaxed_in": "r²SCAN+U (U = 1.4 eV on Ti)", "starting_structure": "a calculated one from the Alexandria database"}, "ground_state": {"method": "r²SCAN+U", "program": "dft", "energy_above_hull_meV_per_atom": 0, "magnetic_order": "antiferromagnetic"}, "notes_on_the_results": {"notes": ["The anisotropy is not settled, since r²SCAN loses the gap that the crystal has in its ground state; and since the spins' response to spin–orbit coupling could not be solved in second variation. The finest k-mesh has 168 points, with a smearing of 0.1 eV.", "The remaining notes are on the crystal's structure and ground state.", "The crystal's relaxation began in space group Fm-3m with 10 atoms in the primitive cell, and didn't keep that symmetry."]}, "run_times": {"this_calculation": ["r²SCAN single point with force-theorem magnetic anisotropy, stopped by an error (20 atoms, 60 k-points, spin-polarised): 4.6 min on 16 vCPUs (AMD EPYC).", "r²SCAN single point, 3 runs (20 atoms, spin-polarised): from 79 s (168 k-points) to 4.1 min (60 k-points) on 16 vCPUs (AMD EPYC), summing to 7.2 min.", "pymatgen, Ewald sums of magnetic dipoles: 2 s on 4 vCPUs (AMD EPYC).", "Together these used 3.1 vCPU-hours."]}}